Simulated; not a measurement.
{"property": "how strain changes a hop's barrier", "host": "zinc-blende GaAs", "formula": "GaAs", "defect": "Ge on a site of Ga paired with a vacancy of Ga", "symbol": "Ge_Ga–v_Ga", "method": "Plane-wave PAW DFT, in a supercell of 256 sites with one k-point away from Γ, Gaussian smearing of 0.01 eV and no symmetry, at 0 K and without vibrations, dispersion or spin–orbit coupling. The starts are the lowest form and the highest saddle of the lowest path for long-range travel that a search with elastic bands had found in r²SCAN, without strain and with an older build. That path keeps the vacancy within 5.6 Å of the guest. r²SCAN relaxed the atoms to 0.005 eV/Å without strain, and to 0.01 at each strain of the series. The saddle, to twice those forces, came from a minimum-mode search that tested its curvature and order once but not its ends, and was mostly followed by relaxations across that mode and our own Newton steps along it. HSE06 and PBEsol each moved the atoms again, without strain. Each method has its own lattice and elastic constants, and its cutoff's middle is 450 eV in r²SCAN, 390 eV in HSE06 and 390 eV in PBEsol. Each relaxed cell was searched for lower electronic states. A strained one starts from the unstrained structure and magnetic order, so another form may come lower under strain. Dipoles come from the stress less the perfect supercell's, averaged over the defect's own symmetry. Charged formation energies have Kumagai and Oba's correction, with r²SCAN's static permittivity and its slope in the strain. Their dipoles take the band edge's own slope, in place of the program's estimated offset. A barrier is a plain difference of energies.", "known_error": "This kind missed its check against measurements. The main methods missed five measured migration volumes, all small, by 93% of their mean size on average. Only one was in a host with a gap, germanium, where r²SCAN has the right sign but over twice the size. No saddle's anisotropy was checked. A migration volume can depend on the supercell's size, mostly in oxides and Ge. In r²SCAN a larger supercell changed 13 of 77 migration volumes by over 10% and 0.5 Å³, with a median of 19% among those. Ten of them were among the 32 in oxides, and two among the five in Ge.", "definitions": "Strain and stress are positive in tension. The conventional cell's a lies along x and its b in the plane of x and y, and tensors are listed as xx, yy, zz, yz, xz and xy. The elastic dipole is minus the formation energy's slope in the strain, with the atoms' chemical potentials fixed. The relaxation volume is that energy's slope in the pressure, where 1 Å³ is 6.24 meV/GPa. It's the crystal's change of volume at a fixed number of sites. An atom's listed neighbours are only its nearest, and may leave out bonds that are over about a tenth longer. So these volumes and the series leave out the new site that a vacancy's atom may take elsewhere, which its formation volume and enthalpy would include. A charged defect's values depend on where its electrons go, and have the Fermi level tied to the valence band's top unless they name the conduction band. Where a strain splits either edge, dipoles and slopes take its mean. The barrier is the saddle's energy over the lowest form's, which needn't lie beside it, and leaves out the defect's formation. The migration dipole is the saddle's less the mean over the lowest form's orientations, and a positive migration volume means that pressure raises the barrier. Under biaxial strain the crystal is a film on the named plane with a free face, and under uniaxial stress a bar along the named direction with free sides, both by linear elasticity. Slopes are for the printed orientation under each equivalent plane or direction. The series takes at each sign the one that lowers the energy most, as if the defect could turn, and does so for the form and the saddle separately, so it gives the easiest copy of this hop, which needn't be enough for long-range travel. The barrier's slopes hold only while a strain splits the lowest form's orientations by less than kT.", "notes": ["This charge needn't be the stable one at a given Fermi level.", "The series changes the barrier by more than the margin at which the search met another saddle on this path. No such rival was strained, so at the larger strains this needn't be the barrier to travel."], "host_crystal": {"space_group": "F-43m", "a_b_c_Å": {"r²SCAN": [5.668, 5.668, 5.668], "HSE06": [5.684, 5.684, 5.684], "PBEsol": [5.659, 5.659, 5.659]}, "volume_per_atom_Å3": {"r²SCAN": 22.76, "HSE06": 22.95, "PBEsol": 22.66}, "bulk_modulus_GPa": {"r²SCAN": 72, "HSE06": 72, "PBEsol": 69}, "elastic_constants_in_r²SCAN_GPa": {"C11": 117, "C12": 50, "C44": 60}, "band_gap_eV": {"r²SCAN": 0.96, "HSE06": 1.28, "PBEsol": 0.43}, "gap_under_pressure_meV_per_GPa": {"r²SCAN": 110.7, "HSE06": 117.0, "PBEsol": 107.0}}, "lowest_form": {"charge": -2, "net_spin_μB": 0, "structure_in_r²SCAN": {"point_group_within_0.04_Å": "m", "in_words": "One Ge has 4 As at 2.43 to 2.48 Å, and lies on a site of Ga, which in the perfect crystal has 4 neighbours at a mean 2.45 Å. A site of Ga, which in the perfect crystal has 4 neighbours at a mean 2.45 Å, is empty, with 4 As at 2.18 to 2.19 Å from its middle.", "nearest_atoms_Å": ["Ge 1.39 -1.39 0.04", "As -2.66 0.14 -1.29", "As -0.14 2.66 -1.29", "As -2.65 2.65 1.24", "As -0.12 0.12 1.20", "As 2.82 -0.02 -1.45", "As 2.87 -2.87 1.38", "As 0.02 -2.82 -1.45"]}, "Bader_charges_and_volumes_in_r²SCAN": "Ge +0.50 e and 19.8 Å³; the perfect host's As -0.77 e and 28.9 Å³; the perfect host's Ga +0.77 e and 16.6 Å³", "elastic_dipole_eV": {"r²SCAN": [-6.4, -6.4, -6.8, 0.2, -0.2, -0.2], "HSE06": [-6.8, -6.8, -7.2, 0.2, -0.2, -0.3], "PBEsol": [-8.4, -8.4, -8.5, 0.3, -0.3, -0.1]}, "relaxation_volume_Å3": {"r²SCAN": -14.4, "HSE06": -15.3, "PBEsol": -19.5}, "relaxation_volume_with_the_Fermi_level_at_the_conduction_band_Å3": {"r²SCAN": -49.9, "HSE06": -52.8, "PBEsol": -53.7}}, "saddle": {"charge": -2, "net_spin_μB": 0, "structure_in_r²SCAN": {"point_group_within_0.04_Å": "m", "in_words": "One Ge lies between the sites, with 1 As at 2.37 Å and 4 As at 2.75 to 2.80 Å. A site of Ga, which in the perfect crystal has 4 neighbours at a mean 2.45 Å, is empty, with 4 As at 2.21 to 2.36 Å from its middle. A site of Ga, which in the perfect crystal has 4 neighbours at a mean 2.45 Å, is empty, with 1 As at 2.14 Å, 2 As at 2.41 Å and 1 As at 3.10 Å from its middle. The host's other largest moves are As by 0.66 Å and As by 0.32 Å.", "nearest_atoms_Å": ["Ge -0.04 0.04 -0.38", "As -2.62 2.62 1.45", "As 2.72 -2.72 1.44", "As 0.44 -0.44 1.89", "As -0.04 -2.63 -1.22", "As 2.63 0.04 -1.22", "As -2.65 -0.08 -1.24", "As 0.08 2.65 -1.24"]}, "Bader_charges_and_volumes_in_r²SCAN": "Ge +0.55 e and 19.3 Å³", "elastic_dipole_eV": {"r²SCAN": [-8.5, -8.5, -0.7, -1.2, 1.2, 1.5], "HSE06": [-9.2, -9.2, -1.2, -1.0, 1.0, 1.2], "PBEsol": [-10.4, -10.4, -2.2, -3.2, 3.2, 5.4]}, "relaxation_volume_Å3": {"r²SCAN": -13.0, "HSE06": -14.5, "PBEsol": -17.7}, "relaxation_volume_with_the_Fermi_level_at_the_conduction_band_Å3": {"r²SCAN": -48.5, "HSE06": -52.0, "PBEsol": -52.0}}, "hop": {"largest_moves_between_its_ends": "Ge by (-2.8, 2.8, 0.0) Å", "barrier_eV": {"r²SCAN": 2.22, "HSE06": 2.33, "PBEsol": 1.91}, "migration_dipole_eV": {"r²SCAN": [-2.0, -2.0, 5.8, -1.2, 1.2, 1.5], "HSE06": [-2.3, -2.3, 5.7, -1.0, 1.0, 1.2], "PBEsol": [-2.0, -2.0, 6.2, -3.2, 3.2, 5.4]}, "migration_volume_Å3": {"r²SCAN": 1.4, "HSE06": 0.8, "PBEsol": 1.7}, "slopes_of_the_barrier": {"meV_per_%_of_biaxial_strain": {"(0 0 1)": {"r²SCAN": 89, "HSE06": 94, "PBEsol": 95}, "(0 1 0), (1 0 0)": {"r²SCAN": -55, "HSE06": -53, "PBEsol": -60}}, "meV_per_%_of_strain_under_uniaxial_stress": {"[1 1 0]": {"r²SCAN": 29, "HSE06": 34, "PBEsol": -9}, "[1 -1 0]": {"r²SCAN": 59, "HSE06": 58, "PBEsol": 102}, "[1 0 -1], [0 1 1]": {"r²SCAN": -15, "HSE06": -16, "PBEsol": 3}, "[0 1 -1], [1 0 1]": {"r²SCAN": -39, "HSE06": -36, "PBEsol": -62}}}, "classical_rates_with_an_assumed_prefactor_of_1e13_per_s": {"at_400_°C": {"log10_of_hops_per_s": {"r²SCAN": -3.6, "HSE06": -4.5, "PBEsol": -1.3}, "factor_at_1_GPa_of_pressure": {"r²SCAN": 0.86, "HSE06": 0.92, "PBEsol": 0.83}, "range_of_the_methods_in_decades": 3.2}}}, "agreement_of_the_methods": "Each of the defect's volumes and slopes has 3 methods. Of the 11 that aren't close to zero, they differ on the sign of 2 (the uniaxial slope for the barrier on [1 1 0] and the uniaxial slope for the barrier on [1 0 -1]), and their range is a median 26% of the largest size.", "series_in_r²SCAN": {"hydrostatic_pressure": {"volume_change_%": [-1.5, 0.0, 1.5], "pressure_GPa": [1.13, 0.0, -1.05], "lowest_form": {"mean_distance_from_Ge_to_its_4_nearest_As_Å": [2.455, 2.466, 2.476], "mean_distance_from_an_empty_site_of_Ga_to_its_neighbours_Å": [2.152, 2.182, 2.213]}, "saddle": {"mean_distance_from_Ge_to_its_1_nearest_As_Å": [2.359, 2.37, 2.381], "mean_distance_from_an_empty_site_of_Ga_to_its_neighbours_Å": [2.375, 2.4, 2.425]}, "barrier_eV": [2.228, 2.221, 2.21]}, "biaxial_strain_on_(0 0 1)_unless_another_is_named": {"strain_%": [-2.0, -1.0, 0.0, 1.0, 2.0], "stress_GPa": [-2.68, -1.29, 0.0, 1.2, 2.31], "volume_change_per_unit_strain": 1.15, "lowest_form": {"plane": ["(0 1 0)", "(0 1 0)", null, "(0 0 1)", "(0 0 1)"], "mean_distance_from_Ge_to_its_4_nearest_As_Å": [2.448, 2.457, 2.466, 2.472, 2.478], "mean_distance_from_an_empty_site_of_Ga_to_its_neighbours_Å": [2.142, 2.162, 2.182, 2.209, 2.236]}, "saddle": {"plane": ["(0 0 1)", "(0 0 1)", null, "(0 1 0)", "(0 1 0)"], "mean_distance_from_Ge_to_its_1_nearest_As_Å": [2.376, 2.372, 2.37, 2.383, 2.394], "mean_distance_from_an_empty_site_of_Ga_to_its_neighbours_Å": [2.364, 2.382, 2.4, 2.419, 2.441]}, "barrier_eV": [2.032, 2.13, 2.221, 2.158, 2.075]}, "uniaxial_stress_along_[1 1 0]_unless_another_is_named": {"strain_%": [-1.0, 0.0, 1.0], "stress_GPa": [-1.26, 0.0, 1.19], "volume_change_per_unit_strain": 0.56, "lowest_form": {"direction": ["[0 1 -1]", null, "[1 -1 0]"], "mean_distance_from_Ge_to_its_4_nearest_As_Å": [2.462, 2.466, 2.468], "mean_distance_from_an_empty_site_of_Ga_to_its_neighbours_Å": [2.172, 2.182, 2.196]}, "saddle": {"direction": ["[1 -1 0]", null, "[0 1 -1]"], "mean_distance_from_Ge_to_its_1_nearest_As_Å": [2.374, 2.37, 2.383], "mean_distance_from_an_empty_site_of_Ga_to_its_neighbours_Å": [2.388, 2.4, 2.407]}, "barrier_eV": [2.163, 2.221, 2.182]}}, "run_times": ["r²SCAN relaxation and search for lower states of the perfect supercell, in the DFT code (256 atoms): 281 s on 32 vCPUs (AMD EPYC).", "r²SCAN relaxation and search for lower states, in the DFT code (255 atoms): 691 s on 32 vCPUs (Intel Xeon).", "r²SCAN relaxations and searches for lower states under strain of the perfect supercell, in the DFT code, 5 runs (256 atoms): 495 to 864 s each on 32 vCPUs (AMD EPYC).", "r²SCAN relaxations and searches for lower states under strain, in the DFT code (255 atoms): 2,831 s on 32 vCPUs (Intel Xeon).", "r²SCAN saddle search and search for lower states, in the DFT code (255 atoms): 2,616 s on 32 vCPUs (Intel Xeon).", "r²SCAN saddle searches and searches for lower states under strain, in the DFT code (255 atoms): 5,476 s on 32 vCPUs (AMD EPYC).", "HSE06 relaxation and search for lower states of the perfect supercell, in the DFT code (256 atoms): 90 s on one H200.", "HSE06 relaxation and search for lower states, in the DFT code (255 atoms): 84 s on one H200.", "HSE06 saddle search and search for lower states, in the DFT code (255 atoms): 109 s on one H200.", "PBEsol relaxation and search for lower states of the perfect supercell, in the DFT code (256 atoms): 171 s on 32 vCPUs (AMD EPYC).", "PBEsol relaxation and search for lower states, in the DFT code (255 atoms): 219 s on 32 vCPUs (Intel Xeon).", "PBEsol saddle search and search for lower states, in the DFT code (255 atoms): 2,192 s on 32 vCPUs (Intel Xeon)."]}